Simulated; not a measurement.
{"property": "adsorption energy", "adsorbate": "Si2Cl6", "adsorbate_name": "hexachlorodisilane", "adsorbate_formula": "Cl6Si2", "surface": "bare Rh(111)", "series": ["Adsorption of Si2Cl6 on the close-packed faces of bare metals, changing the metal"], "definition": "The energy of the slab with one adsorbate, less those of the relaxed clean slab and the free adsorbate, so that a negative one means binding. It has no zero-point, thermal or spin–orbit term.", "method": "Plane-wave PAW DFT, with a dipole correction and Gaussian smearing of 0.2 eV, extrapolated to none. r²SCAN+rVV10 relaxed the slabs at a cutoff of 570 eV with a shifted 2×2 mesh, and their energies are single points with a Γ-centred 3×3 mesh. rev-vdW-DF2 and vdW-DF2 each relaxed the lowest structure and its references again, with no search of its own (so a looser form may be lower in it) and with the slab scaled to its own lattice, at 510 eV (570 for vdW-DF2). The free adsorbate is in a box, at Γ with 0.01 eV of smearing. The DFT code's cutoffs are the middle of a smooth edge, and its single points have its search for lower electronic states. The slab's runs have no spin, though r²SCAN+rVV10 would lower the clean one's free energy at this smearing by 0.10 eV by making it magnetic, which is probably an artefact.", "slab": "The slab was cut from the bulk crystal, with 4 atomic layers. The lowest 2 are held at the bulk's places. Its cell has 64 Rh, and one adsorbate on one side, which is 1.01 per nm².", "search": "The learned potential PET-MAD with D3 and another learned potential proposed poses from 240 starts and 48 further moves. DFT took a few steps in 12 trials, and went on to relax 3. The search was for the whole molecule, and didn't look for its reactions, whose products may lie much lower. Starts were put in contact, so a barrier may lie between the gas and a structure here.", "known_errors": "Against 16 measured energies of NH₃ and small organic molecules on Cu, Ag, Au and Pt, r²SCAN+rVV10 failed our check. It missed them by 0.22 eV on average (31% of their mean), always binding too strongly, and changes between like cases by 0.22 eV (42%). The other methods' errors in the energies were 11% in rev-vdW-DF2, 34% in vdW-DF2 and 55% in RPBE (4 cases). None of those adsorbates had Cl or Si. Against the RPA on its own structures, on Cu, Ru, Mo and TiN, r²SCAN+rVV10 bound molecules more strongly by 0.42 eV on average (44%, in 38 cases), and atoms and radicals by 0.45 eV (12%, in 17). rev-vdW-DF2 did so by 21% and 13%. In 70 random cases, two searches that were at least as thorough as this one differed by over 0.05 eV in five (by up to 1.2 eV, or about 50%), and in a sixth only one of them found a minimum with the molecule whole. So a lower structure is missed in a few per cent or more. In 25 cases, 1.3 to 2 times the area moved the energy by 0.02 eV on average (1%), and 0.19 at most. On ten metallic faces two more held layers moved CO's and O's energies by 0.06 eV on average (2%), and by 0.13 at most.", "adsorption_energy_eV": {"r²SCAN+rVV10": -1.08, "rev-vdW-DF2": -0.74, "vdW-DF2": -0.56}, "agreement": "The 3 functionals agree on the sign. They span 0.52 eV, or 48% of r²SCAN+rVV10's value.", "lower_product_from_another_start": {"about": "So in r²SCAN+rVV10 the whole adsorbate is at best metastable. The barrier to this wasn't calculated and may be high, and other products may lie lower.", "binding": "It is split into 2 × Cl2Si (bonded to the surface's Rh) and 2 × Cl (bonded to the surface's Rh). Within the adsorbate 1 Si–Si and 2 Si–Cl bonds opened.", "energy_from_the_same_zero_eV": {"r²SCAN+rVV10": -5.78, "rev-vdW-DF2": -5.07, "vdW-DF2": -3.22}}, "log10_of_the_desorption_rate_per_s": {"about": "Only an estimate, which takes the binding energy for the barrier. Its prefactor of 1e16 per second is assumed, and could be off by two or three powers of ten. Each 0.1 eV of error in the energy is about another, and r²SCAN+rVV10 mostly binds too strongly, so the true rate is probably higher, and may lie outside the range. A reaction may come first.", "150 °C": {"r²SCAN+rVV10": 3, "range_over_the_functionals": [3, 9]}, "300 °C": {"r²SCAN+rVV10": 7, "range_over_the_functionals": [7, 11]}}, "in_r²SCAN+rVV10": {"geometry": {"about": "A bond here is a distance within 0.4 Å of the sum of two covalent radii, or 0.3 Å with H.", "binding": "4 of its Cl are each bonded to 1 Rh of the surface.", "bonds_to_the_surface": {"adsorbate Cl (which had bonds to 1 Si) to surface Rh": {"ang": [2.5, 2.5, 2.5, 2.5], "bond_index_ICOBI": [0.18, 0.18, 0.18, 0.18]}}, "height_of_its_lowest_Cl_over_the_outermost_Rh_ang": 2.52, "its_most_changed_bonds_free_and_adsorbed_ang": {"Si–Cl": [[2.034, 2.073], [2.033, 2.072], [2.034, 2.073], [2.034, 2.071]], "Si–Si": [[2.327, 2.356]]}, "largest_move_in_the_slab_but_for_H_ang": {"Rh": 0.07}, "shortest_distance_to_its_periodic_images_ang": 5.38}, "parts_of_the_energy_eV": {"straining_the_slab": 0.12, "straining_the_adsorbate": 0.51, "between_its_periodic_images_without_the_slab": -0.02, "joining_the_two_in_those_shapes": -1.69}, "rVV10's_term_within_the_whole_eV": -0.93, "bader_charges_e": {"net_on_the_adsorbate's_atoms": -0.1, "at_its_closest_bonds_before_and_after": {"adsorbate Cl (which had bonds to 1 Si)": [-0.76, -0.72], "surface Rh": [-0.06, 0.03]}}, "dipole_of_the_free_adsorbate_debye": 0.0, "work_function_clean_and_covered_eV": [5.23, 4.54], "d_band_centre_of_the_clean_site_from_the_fermi_level_eV": {"Rh": -1.91}, "other_relaxed_structures": [{"binding": "2 of its Cl are each bonded to 1 Rh of the surface.", "closest_bonds": ["adsorbate Cl (which had bonds to 1 Si) to surface Rh, 2.59 Å", "adsorbate Cl (which had bonds to 1 Si) to surface Rh, 2.59 Å"], "energy_from_the_same_zero_eV": -0.99}], "structure": {"about": "In Å, from the slab's nearest atom, with z along the outward normal.", "cell_ang": [[10.714, 0.0, 0.0], [-5.357, 9.279, 0.0], [0.0, 0.0, 27.0]], "adsorbate": ["Si 0.27 1.74 3.18", "Cl 2.29 4.87 2.46", "Si 2.31 2.92 3.17", "Cl 2.78 3.20 5.16", "Cl 3.99 1.92 2.47", "Cl 0.29 -0.21 2.47", "Cl -0.20 1.47 5.16", "Cl -1.41 2.73 2.47"], "nearest_atoms_of_the_slab": ["Rh 0.00 0.00 0.00", "Rh 2.65 4.68 0.00", "Rh -1.36 2.36 0.00", "Rh 4.01 2.31 0.00", "Rh 1.32 2.33 0.00", "Rh -0.03 4.68 -0.08", "Rh 2.68 0.00 -0.08", "Rh 1.31 7.00 -0.08", "Rh -2.71 4.68 -0.08", "Rh 1.33 -2.33 -0.08", "Rh 5.35 0.00 -0.08", "Rh -4.03 2.33 -0.07", "Rh -1.36 -2.30 -0.08"]}}, "as_the_other_functionals_relaxed_it": {"rev-vdW-DF2": {"lattice_longer_by_percent": 0.6, "bond_from_its_Cl_to_Rh_ang": 2.52}, "vdW-DF2": {"lattice_longer_by_percent": 4.3, "binding": "No atom of it is within bonding distance of the surface, and it has no ordinary hydrogen bond.", "distance_from_its_Cl_to_Rh_ang": 3.42}}, "orbital_levels_from_the_vacuum_eV": {"about": "An empty level within 1.2 eV of the vacuum is left out.", "r²SCAN+rVV10": {"free_adsorbate": {"highest_filled": -7.79, "lowest_empty": -1.72}}}, "runs_below": "They are those on the slab with its adsorbate, and any that ran out of memory. The references' had like inputs, and are left out with their warnings. The first steps were stopped after six on purpose, which the DFT code can call a failure.", "run_times": ["relaxations with a learned potential, and not DFT (72 atoms): 21 s on one shared H100.", "search for poses with the learned potential PET-MAD-S 1.6.0 and D3 (72 atoms): 1,037 s on 16 vCPUs (Intel Xeon).", "r²SCAN+rVV10 first steps from several poses in the DFT code, 3 runs (72 atoms): 637 to 765 s each on 8 vCPUs (AMD EPYC).", "r²SCAN+rVV10 relaxation, 3 runs (72 atoms): 160 to 551 s each on 8 vCPUs (AMD EPYC, Intel Xeon).", "r²SCAN+rVV10 single point, 3 runs (72 atoms): 287 to 994 s each on 8 vCPUs (AMD EPYC, Intel Xeon).", "rev-vdW-DF2 relaxation, 2 runs (72 atoms): 123 to 207 s each on 8 vCPUs (Intel Xeon).", "rev-vdW-DF2 single point, 2 runs (72 atoms): 82 to 154 s each on 8 vCPUs (AMD EPYC).", "vdW-DF2 relaxation, 2 runs (72 atoms): 349 to 1,327 s each on 8 vCPUs (Intel Xeon).", "vdW-DF2 single point, 2 runs (72 atoms): 98 to 100 s each on 8 vCPUs (AMD EPYC)."]}